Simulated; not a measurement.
{"formula": "Ce3Pr2NdN6", "space_group": "C2/m", "property": "electric field gradients and quadrupole couplings", "method": {"name": "r²SCAN", "program": "our DFT code", "known_error": "In our tests on 74 crystals, none a known magnet or with a U, 83 quadrupole couplings lay typically 10% from the measured ones, but small ones can be far off, and in four salts with nearly degenerate d orbitals Fe's Mössbauer splittings were mostly 1.6 to 3 times too large."}, "notes": ["The gradients are for atoms at rest. Vzz is the tensor's principal value of largest size. A coupling is the size of eQVzz/h, for the isotope's tabulated quadrupole moment Q (Stone, IAEA, INDC(NDS)-0833, 2021). A site's number counts its element's sites in the structure's order.", "Spin–orbit coupling is left out, which can move the gradients at and beside Ce. In our tests it moved some heavy elements' by next to nothing, and Bi's in Bi₂Se₃ by over half.", "The gradients are those of the magnetic state, whose order, uneven filling of the orbitals or slight distortion can give a site a gradient or an asymmetry that the structure's symmetry forbids. Where it makes a site's atoms differ, the largest is given. An NQR line leaves out the hyperfine field of that order, which would split it.", "In our tests on five metals of lanthanides with 4f in the core, each relaxed in both codes, our DFT code's and VASP's gradients at atoms other than the lanthanide and Pt differed by up to a quarter, and small ones and their asymmetries by more.", "Any hyperfine field from the 4f moments of Pr and Nd is left out.", "The remaining notes are on the crystal's structure and ground state.", "Pr and Nd are calculated as trivalent, with their 4f electrons held in the core, so those moments and levels are left out. Their PAW files are pslibrary's, regenerated with an added f projector that was set by agreement with VASP.", "r²SCAN leaves the 4f electron of trivalent Ce at the Fermi level, which can make an insulator a metal. A partly filled 4f shell has several states in r²SCAN, and a calculation can end in one that is up to 0.1 eV per atom above the lowest.", "r²SCAN can give a metal moments that are too large, or that the real one lacks, and can choose the wrong order."], "structure": {"cell": {"a": 6.269, "b": 10.858, "c": 6.278, "beta": 109.43}, "sites": [["Ce", "2a", 0, 0, 0], ["Ce", "4g", 0, 0.3336, 0], ["Pr", "4h", 0, 0.1667, 0.5], ["Nd", "2d", 0, 0.5, 0.5], ["N", "4i", 0.2574, 0, 0.7649], ["N", "8j", 0.2464, 0.1655, 0.2353]], "relaxed_in": "r²SCAN", "starting_structure": "a calculated one from the Alexandria database"}, "values": {"sites": {"Ce1": {"Vzz_1e21_V_per_m2": null}, "Ce2": {"Vzz_1e21_V_per_m2": null}, "Pr": {"Vzz_1e21_V_per_m2": null}, "Nd": {"Vzz_1e21_V_per_m2": null}, "N1": {"Vzz_1e21_V_per_m2": 0.21, "asymmetry": 0.21, "Vzz_axis": "along c", "isotope": "14N", "quadrupole_coupling_size_MHz": 0.104, "highest_NQR_line_MHz": 0.083}, "N2": {"Vzz_1e21_V_per_m2": 0.23, "asymmetry": 0.2, "Vzz_axis": "at 66° to its shortest bond (to Ce)", "isotope": "14N", "quadrupole_coupling_size_MHz": 0.112, "highest_NQR_line_MHz": 0.09}}}, "ground_state": {"method": "r²SCAN", "program": "our DFT code", "energy_above_hull_meV_per_atom": 0, "magnetic_order_without_the_4f_moments_of_Pr_and_Nd": "antiferromagnetic"}, "notes_on_the_results": {"notes": ["In 10²¹ V/m², Vzz comes out as +4.96 (asymmetry 0.03) at Ce1 and +4.78 (asymmetry 0.09) at Ce2. That isn't given as a value, since the f shell may be partly filled, and this calculation can't be relied on for which of its orbitals are filled.", "In 10²¹ V/m², Vzz comes out as −4.11 (asymmetry 0.02) at Pr and −4.76 (asymmetry 0.02) at Nd. That isn't given as a value, since the 4f electrons are frozen as a round shell, which leaves out their own gradient.", "By Löwdin's projections, N1's p orbital along the axis of Vzz holds 1.37 electrons, and the two across it 1.38 each on average; N2's p orbital along the axis of Vzz holds 1.37 electrons, and the two across it 1.38 each on average. These counts move charge from anions to cations, so they compare only between sites with like neighbours, and to about 0.03 electron. In our tests an imbalance of under 0.2 electron followed the gradient poorly."]}, "run_times": {"this_property": ["Our DFT code, r²SCAN single point with electric field gradients, 2 runs (24 atoms, spin-polarised): 2.5 min (256 k-points) and 3.9 min (500 k-points) on 16 vCPUs (Intel Xeon).", "Our DFT code, r²SCAN single point (24 atoms, 256 k-points, spin-polarised): 2.7 min on 16 vCPUs (Intel Xeon).", "Together these used 2.4 vCPU-hours."]}}